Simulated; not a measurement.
{"formula": "Cs3US4", "space_group": "Cmmm", "property": "refractive index and optical absorption", "method": {"name": "r²SCAN+rVV10 by independent particles, moved to HSE06's gap, without excitons, local fields, phonons or spin–orbit coupling", "program": "dft", "known_error": "We have no test on magnets, and in our tests on 54 other crystals with direct gaps over 1.2 eV, it missed the refractive index measured below the gap by 3% on average."}, "notes": ["Spin–orbit coupling, which is left out, splits a partly filled f shell, and may change the gap and this spectrum markedly.", "The onsets share the error of HSE06's gap. We have no test on such magnets, and in our tests on four magnetic dioxides of actinides HSE06 missed the measured gap by 0.3 eV on average.", "The remaining notes are on the crystal's structure and ground state.", "A partly filled 5f shell has several states in r²SCAN, and a calculation can end in one that is up to 0.1 eV per atom above the lowest, with another gap and another ranking of the magnetic orders.", "The ground state's moments on uranium are the spins alone, without the orbital moments that spin–orbit coupling brings. The real moments on uranium, and their order, may be quite different, or they may vanish.", "r²SCAN puts the filled 5f levels of uranium too high and the empty ones too low, so the real gap may be much wider than r²SCAN's.", "With spin–orbit coupling a gap in r²SCAN+rVV10 is usually too narrow, so it needn't be nearer the real one than the gap without.", "r²SCAN+rVV10 can choose the wrong magnetic order, or give one to a crystal that really has none."], "caution": "Some of these results are doubtful; see the notes after them.", "values": {"refractive_index_at_long_wavelengths": 2.08, "electronic_permittivity": 4.34, "refractive_index_at_589_nm": 2.21, "refractive_index_at_589_nm_by_polarisation": {"along a": 2.07, "along b": 2.32, "along c": 2.23}, "birefringence_at_long_wavelengths": 0.184, "birefringence_at_589_nm": 0.245, "abbe_number": null, "onset_of_direct_absorption_at_1_per_μm_eV": 2.61, "onset_above_band_gap_eV": 0.43, "onset_of_direct_absorption_at_10_per_μm_eV": 3.24, "direct_absorption_at_589_nm_per_μm": 0, "efficiency_of_an_ideal_solar_cell_0.5_μm_thick_by_direct_absorption_percent": 8.1}, "structure": {"cell": {"a": 9.532, "b": 13.69, "c": 4.248}, "sites": [["Cs", "2a", 0, 0, 0], ["Cs", "4f", 0.25, 0.25, 0.5], ["U", "2b", 0.5, 0, 0], ["S", "4h", 0.3133, 0, 0.5], ["S", "4i", 0, 0.3173, 0]], "relaxed_in": "r²SCAN+rVV10", "starting_structure": "a calculated one from the Alexandria database"}, "ground_state": {"method": "r²SCAN+rVV10", "program": "dft", "energy_above_hull_meV_per_atom": 53, "magnetic_order": "antiferromagnetic"}, "notes_on_the_results": {"notes": ["Every transition is moved up by 1.17 eV, which makes the least direct gap 2.30 eV, as in HSE06. The band gap in HSE06 is 2.18 eV, and without phonons nothing is absorbed between the two.", "The transition across r²SCAN+rVV10's least direct gap is forbidden or nearly so: its Kane energy 2|p|²/m is under 0.01 eV. The first transition at that point whose mean Kane energy is 1 eV or more lies 2.80 eV higher.", "Direct absorption that is under 1 per μm, but can still matter in a thick piece, begins at the least direct gap of 2.30 eV.", "Some polarisation reaches 1 per μm at 2.50 eV, and at 3.14 eV all of them do, a spread of 0.64 eV. By axis, it is first reached at 3.14 eV along a, 2.50 eV along b and 3.01 eV along c. In between, the strongest absorption falls back to 1.9 per μm, at 2.92 eV.", "Up to 9 eV, the mean ε₂, smoothed by 0.1 eV, has peaks of 2.9 at 3.9 eV, 5.6 at 5.3 eV, 3.9 at 6.0 eV and 3.9 at 8.6 eV.", "The mean index rises by 0.1451 from 656 to 486 nm, for an Abbe number of 8.3, which doesn't count, since the crystal absorbs at or near those wavelengths.", "Sunlight (AM1.5G) offers 11.0 mA/cm² above the band gap of 2.18 eV, of which a film 500 nm thick on a mirror, with no reflection at its front, absorbs 4.7 by direct transitions. With only the radiative loss of a perfect absorber with that gap, a film's efficiency would be 8.1%. That is as uncertain as the absorption near the edge.", "The shift exceeds the gap that it corrects, so the strength of the absorption near the edge is uncertain. Where that absorption is strong, the index is uncertain too, even at long wavelengths. In a magnet one shift for all transitions is crude, and those within an ion's own shell, which colour many such crystals, are missing. With uranium, spin–orbit coupling could lower the edge by anything from almost nothing to about 1.2 eV, and no value from this spectrum is corrected for that. If p, d or f levels of uranium form a band edge, spin–orbit coupling mixes them, which can brighten a weak or forbidden transition, though not one that parity forbids, and can shrink the spread between polarisations. r²SCAN+rVV10 misplaces the f levels of uranium, so the transitions from or to them are unreliable.", "The remaining notes are on the crystal's structure and ground state.", "The crystal lies 53 meV per atom above another structure of this formula, one built by analogy with a form of K₃US₄, in space group P2/c."]}, "run_times": {"this_property": ["HSE06 single point with band energies (16 atoms, 3×3×3 k-mesh, bands at 6 k-points, spin-polarised): 12 min on 16 vCPUs (AMD EPYC).", "HSE06 single point with band energies (16 atoms, 3×3×3 k-mesh, bands at 6 k-points, spin-polarised): 5.5 min on 32 vCPUs (Intel Xeon).", "PBEsol+U single point, 2 runs (16 atoms, 8 k-points, spin-polarised): 10 s each on 4 vCPUs (AMD EPYC).", "PBEsol+U search for the lowest filling of the orbitals (16 atoms, 8 k-points, spin-polarised, light settings): 12 s on 4 vCPUs (AMD EPYC).", "r²SCAN+rVV10 single point with independent-particle optics, 2 runs (16 atoms, 72 k-points, spin-polarised): 23 s (1 k-point for the optics, 51 empty bands) and 10 min (119 empty bands, k·p interpolation between the k-points) on 16 vCPUs (AMD EPYC).", "Together these used 8.9 vCPU-hours."]}}